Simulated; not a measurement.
{"formula": "C17H14N4OS", "space_group": "P-1", "property": "Bader charges", "method": {"name": "r²SCAN+rVV10, with Bader's analysis of the density", "program": "our DFT code", "known_error": "In our tests on over 100 crystals, our DFT code's and VASP's mean charges of an element differed by 0.01 e in the median, and by about 0.3 e at most, in perchlorates, where our DFT code's match a calculation with all the electrons."}, "notes": ["Sites are numbered by element in the order of the structure's list, and are given only where an element's atoms differ by 0.05 e or more.", "A Bader charge is not an oxidation state: in a salt it's usually smaller, and in an alloy it also counts how the atoms share the space.", "Our own script averages the atoms' charges, and gives any maximum of the density on a bond between two like atoms of a non-metal or metalloid to those atoms.", "The remaining notes are on the crystal's structure and ground state.", "In a crystal of molecules, the gap in r²SCAN+rVV10 was typically 35 to 45% narrower than by G₀W₀ in our tests."], "structure": {"cell": {"a": 7.657, "b": 9.632, "c": 9.916, "alpha": 98.77, "beta": 97.02, "gamma": 98.61}, "sites": [["C", "2i", 0.0063, 0.4245, 0.3421], ["C", "2i", 0.0108, 0.7794, 0.5666], ["C", "2i", 0.0235, 0.7488, 0.1246], ["C", "2i", 0.0314, 0.7464, 0.9848], ["C", "2i", 0.1185, 0.8619, 0.2219], ["C", "2i", 0.1347, 0.8589, 0.9426], ["C", "2i", 0.175, 0.5741, 0.6586], ["C", "2i", 0.1923, 0.7869, 0.5625], ["C", "2i", 0.2248, 0.9749, 0.1808], ["C", "2i", 0.2307, 0.9724, 0.0397], ["C", "2i", 0.2774, 0.6821, 0.6096], ["C", "2i", 0.3275, 0.0936, 0.281], ["C", "2i", 0.4127, 0.6011, 0.1849], ["C", "2i", 0.4254, 0.2248, 0.2417], ["C", "2i", 0.473, 0.2601, 0.6138], ["C", "2i", 0.4738, 0.2791, 0.8673], ["C", "2i", 0.4763, 0.6908, 0.6185], ["H", "2i", 0.0452, 0.3423, 0.0896], ["H", "2i", 0.0582, 0.1389, 0.4685], ["H", "2i", 0.0578, 0.3387, 0.843], ["H", "2i", 0.091, 0.5084, 0.3068], ["H", "2i", 0.1105, 0.8641, 0.3302], ["H", "2i", 0.1391, 0.859, 0.8338], ["H", "2i", 0.2349, 0.4889, 0.6953], ["H", "2i", 0.266, 0.8744, 0.5247], ["H", "2i", 0.3096, 0.0601, 0.0058], ["H", "2i", 0.3326, 0.2843, 0.1924], ["H", "2i", 0.3798, 0.3238, 0.9286], ["H", "2i", 0.4379, 0.7716, 0.0682], ["H", "2i", 0.481, 0.8012, 0.8293], ["H", "2i", 0.4871, 0.4146, 0.4018], ["O", "2i", 0.3237, 0.4991, 0.1046], ["N", "2i", 0.0889, 0.3234, 0.3863], ["N", "2i", 0.3421, 0.0953, 0.4126], ["N", "2i", 0.4213, 0.6205, 0.3253], ["N", "2i", 0.4482, 0.2213, 0.4774], ["S", "2i", 0.3612, 0.1535, 0.7167]], "relaxed_in": "r²SCAN+rVV10", "starting_structure": "a measured one from the Crystallography Open Database"}, "values": {"mean_charges_e": {"C": 0.25, "H": 0.08, "O": -1.23, "N": -1.06, "S": 0.14}, "charges_of_unlike_sites_e": {"C1": 0.56, "C2": 0.54, "C3": -0.03, "C4": -0.04, "C5": -0.03, "C6": -0.04, "C7": -0.03, "C8": -0.06, "C9": 0.0, "C10": -0.05, "C11": -0.03, "C12": 0.66, "C13": 1.52, "C14": -0.01, "C15": 1.1, "C16": -0.17, "C17": 0.32, "H1": 0.1, "H2": 0.06, "H3": 0.05, "H4": 0.09, "H5": 0.07, "H6": 0.06, "H7": 0.05, "H8": 0.09, "H9": 0.04, "H10": 0.11, "H11": 0.13, "H12": 0.09, "H13": 0.04, "H14": 0.12, "N1": -1.28, "N2": -0.78, "N3": -1.27, "N4": -0.89}, "mean_basin_volumes_Å3": {"C": 9.6, "H": 6.2, "O": 19.1, "N": 13.4, "S": 26.9}}, "ground_state": {"method": "r²SCAN+rVV10", "program": "our DFT code", "energy_above_hull_meV_per_atom": 239, "magnetic_order": "none"}, "notes_on_the_results": {"notes": ["The remaining notes are on the crystal's structure and ground state.", "Its volume ends 7% smaller than in the measured structure from which it began. The calculation leaves out thermal and zero-point expansion."]}, "run_times": {"this_property": ["Our DFT code, r²SCAN+rVV10 single point with Bader charges (74 atoms, 60 k-points): 1.7 min on 16 vCPUs (Intel Xeon)."]}}